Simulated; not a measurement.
{"material": "ZrO2 with Mg on 6.25% of the cation sites and compensating vacancies on 3.12% of the O sites, stress-free", "wanted": "its permittivity, stiffness and piezoelectric constants", "series": ["Fluorite oxides with 2 Mg on cation sites and 2 anion vacancies, in a cell of 32 formula units, stress-free: the host changes", "ZrO2 with 2 X on cation sites and 2 anion vacancies, in a cell of 32 formula units, stress-free: the element X changes", "ZrO2 with n Mg on cation sites and n anion vacancies, in a cell of 32 formula units, stress-free: the number n changes"], "method": "Plane-wave PAW DFT in our DFT code, at 0 K, in a neutral periodic cell of 32 formula units, Zr30Mg2O62, with a smooth cutoff centred at 570 eV (510 in HSE06). Structures were searched with the learned potential PET-MAD, and relaxed on the forces of r²SCAN+rVV10. The cations are in one fixed quasi-random arrangement. Vacancies and guest anions are on the lowest sites that a search of each stress-free phase found. The search for the tetragonal phase leans against forms in which Hf and Zr lose their eighth bond, so such a form can lie lower. The cell's edges are relaxed and its angles held, but for the monoclinic one. Values in r²SCAN, PBEsol, LDA and HSE06 are each relaxed again in that functional, on its own lattice. Gaps are between the last filled and the first empty level on four k-points that include Γ, after a search for lower electronic states. Optical permittivities and Born charges are by perturbation theory, on k-points that our DFT code refines. The ions' harmonic response, the stiffness and the Berry phases are by finite differences on the k-point (¼, ¼, ¼), and in HSE06 on those four points.", "definitions": "Permittivities are relative and at fixed strain, stiffnesses are at fixed field, and piezoelectric constants are the proper ones. All are those of one domain, with no part from moving walls, hopping defects or a change of phase. Axes 1, 2 and 3 are x, y and z, which lie along or near each cell's a, b and c. In the polar phase a is the long axis, and c points along the polarisation as counted from the fluorite structure. The tetragonal phase has a cell like the fluorite's, and its fourfold axis is that of its largest shift, which is usually a. d33f is along c, with the plane across it clamped. A mean is a third of the trace. The effective polar frequency is that at which one vibration with all the Born charges' strength would give the ions' part of the permittivity. The shifts are means along axis 3, for a field or a strain along it, and linearity is tested only there. Coordinations are Hoppe's effective ones.", "known_errors": ["Mean errors of r²SCAN+rVV10 against measurements at room temperature, with marks that were set beforehand: monoclinic and polar fluorites' static permittivity, 17% on 4 values (mark 25%); bulk yttria-stabilised zirconia's static permittivity, 21% on 4 values (mark 20%) and 44% on 1 change with doping, which misses; doped tetragonal and cubic films' static permittivity, 41% on 6 values (mark 25%), which misses; yttria-stabilised zirconia's optical permittivity, 9% on 1 value (mark 10%).", "For HfO2 and its alloys alone, the sizes were off by these amounts: static permittivity −31 to +145% (8 values).", "For ZrO2 and its alloys alone, the sizes were off by these amounts: static permittivity −11 to +27% (6 values); optical permittivity +9% (1 value).", "Laboratories differ by up to about half on these permittivities. Stiffnesses, piezoelectric constants, strained films and uncompensated vacancies weren't checked against measurements.", "Against denser k-meshes, in one or two doped cells, the semilocal permittivities, stiffnesses and e33 moved by 0.2% at most, and the shears' e by under 2%, but the one k-point splits tetragonal HfO2's two equal principal values by up to 6%.", "In 16 polar cells VASP, along our DFT code's patterns of shifts, differed on average by 2.9% in the ions' part of ε33, 3.7% in e33 and 0.6% in C33.", "In 3 doped hafnias, the standard deviation between two or three quasi-random arrangements was 0 to 2% in the monoclinic phase's mean static permittivity, 1 to 5% in the polar one's, 18 to 39% in the tetragonal one's and 7 to 43% in e33.", "In 5 doped zirconias, the standard deviation between two or three quasi-random arrangements was 0 to 1% in the monoclinic phase's mean static permittivity, 1 to 10% in the polar one's, 2 to 7% in the tetragonal one's and 3 to 32% in e33."], "doubts": ["Some of these results are doubtful; see the notes after them."], "phases": {"polar orthorhombic (Pca2₁)": {"mean_static_permittivity": {"r²SCAN+rVV10": 28.6, "r²SCAN": 27.9, "PBEsol": 28.2, "HSE06": 26.3}, "static_permittivity_11_22_33": {"r²SCAN+rVV10": [20.6, 26.4, 38.9], "r²SCAN": [20.9, 27.1, 35.6], "PBEsol": [21.7, 27.9, 35.0], "HSE06": [20.2, 25.9, 32.8]}, "mean_optical_permittivity": {"r²SCAN+rVV10": 4.89, "r²SCAN": 4.87, "PBEsol": 5.32, "HSE06": 4.53}, "e33_C_per_m2": {"r²SCAN+rVV10": -0.63, "r²SCAN": -0.66, "PBEsol": -0.79, "HSE06": -0.65}, "e31_C_per_m2": {"r²SCAN+rVV10": 0.3, "r²SCAN": -0.6, "PBEsol": -0.17, "HSE06": -0.83}, "e32_C_per_m2": {"r²SCAN+rVV10": -1.46, "r²SCAN": -1.42, "PBEsol": -1.29, "HSE06": -1.32}, "e15_C_per_m2": {"r²SCAN+rVV10": 0.06, "r²SCAN": -0.03, "PBEsol": 0.01, "HSE06": -0.06}, "e24_C_per_m2": {"r²SCAN+rVV10": 0.92, "r²SCAN": 0.84, "PBEsol": 0.88, "HSE06": 0.74}, "d33_pm_per_V": {"r²SCAN+rVV10": -0.7, "r²SCAN": -0.4, "PBEsol": -1.2, "HSE06": -0.4}, "d31_pm_per_V": {"r²SCAN+rVV10": 4.3, "r²SCAN": -0.1, "PBEsol": 1.7, "HSE06": -1.2}, "d32_pm_per_V": {"r²SCAN+rVV10": -5.0, "r²SCAN": -3.6, "PBEsol": -3.7, "HSE06": -2.9}, "d15_pm_per_V": {"r²SCAN+rVV10": 1.4, "r²SCAN": -0.3, "PBEsol": 0.4, "HSE06": -0.8}, "d24_pm_per_V": {"r²SCAN+rVV10": 15.4, "r²SCAN": 13.0, "PBEsol": 14.5, "HSE06": 10.8}, "d33f_pm_per_V": {"r²SCAN+rVV10": -1.4, "r²SCAN": -1.63, "PBEsol": -2.05, "HSE06": -1.6}, "C11_C22_C33_GPa": {"r²SCAN+rVV10": [317, 377, 379], "r²SCAN": [310, 372, 378], "PBEsol": [315, 361, 365], "HSE06": [310, 383, 389]}, "C23_C13_C12_GPa": {"r²SCAN+rVV10": [129, 96, 135], "r²SCAN": [127, 91, 124], "PBEsol": [126, 99, 132], "HSE06": [128, 88, 122]}, "C44_C55_C66_GPa": {"r²SCAN+rVV10": [64, 66, 90], "r²SCAN": [66, 63, 88], "PBEsol": [63, 64, 87], "HSE06": [69, 63, 89]}, "Hill_bulk_and_shear_moduli_GPa": {"r²SCAN+rVV10": [197, 87], "r²SCAN": [192, 87], "PBEsol": [194, 85], "HSE06": [193, 90]}, "gap_eV": {"r²SCAN+rVV10": 4.15, "r²SCAN": 4.18, "PBEsol": 3.68, "HSE06": 5.31}, "lattice_constants_A": {"r²SCAN+rVV10": [5.239, 5.067, 5.096], "r²SCAN": [5.257, 5.077, 5.11], "PBEsol": [5.228, 5.056, 5.085], "HSE06": [5.241, 5.062, 5.094]}, "no_value": {"LDA": "It distorted past our own limits for counting it as that phase, or changed its variant. It ended 0.27 Å rms from the pure polar phase, with 3 atoms over 0.7 Å from its sites, and 42% of the way to the tetragonal phase."}, "what_explains_them_in_r²SCAN+rVV10": {"volume_per_cation_site_A3": 33.82, "density_g_per_cm3": 5.795, "by_element": {"Mg": {"coordination": 5.4, "bond_A": 2.093, "bader_charge_e": 1.77, "mean_born_charge_e": 2.29, "shift_against_O_pm_per_MV_per_cm": 2.97, "shift_against_O_pm_per_percent_of_strain": -0.53}, "Zr": {"coordination": 6.5, "bond_A": 2.138, "bader_charge_e": 2.68, "mean_born_charge_e": 5.3, "shift_against_O_pm_per_MV_per_cm": 3.43, "shift_against_O_pm_per_percent_of_strain": -0.59}, "O": {"coordination": 3.4, "bond_A": 2.136, "bader_charge_e": -1.36, "mean_born_charge_e": -2.64}}, "largest_shear_stress_that_the_held_shape_leaves_GPa": 1.7, "anions'_mean_polar_shift_A": 0.234, "vacancies'_and_guest_anions'_sites": [{"what": "anion vacancy", "bonded_sites": ["Mg", "Zr", "Zr"], "nearest_dopant_A": 2.2, "nearest_vacancy_A": 3.0}, {"what": "anion vacancy", "bonded_sites": ["Mg", "Zr", "Zr"], "nearest_dopant_A": 2.0, "nearest_vacancy_A": 3.0}], "effective_polar_frequency_per_cm": 274, "ions'_part_of_the_permittivity_33": {"linear": 34.0, "between fields of ±1 MV/cm": 71.9}, "with_the_ions_clamped": {"e33_C_per_m2": 0.53, "C33_GPa": 427}, "ions'_part_of_e33_C_per_m2": {"linear": -1.17, "between strains of ±0.5%": -1.17}}}, "tetragonal (P4₂/nmc)": {"mean_static_permittivity": {"r²SCAN+rVV10": 40.2, "r²SCAN": 43.2, "PBEsol": 43.9, "LDA": 36.2, "HSE06": 42.6}, "static_permittivity's_principal_values": {"r²SCAN+rVV10": [20.7, 49.3, 50.7], "r²SCAN": [20.6, 48.5, 60.3], "PBEsol": [22.3, 52.2, 57.3], "LDA": [22.0, 41.3, 45.4], "HSE06": [20.5, 43.6, 63.6]}, "mean_optical_permittivity": {"r²SCAN+rVV10": 4.95, "r²SCAN": 4.92, "PBEsol": 5.4, "LDA": 5.41, "HSE06": 4.59}, "Hill_bulk_and_shear_moduli_GPa": {"r²SCAN+rVV10": [149, 55]}, "gap_eV": {"r²SCAN+rVV10": 4.51, "r²SCAN": 4.52, "PBEsol": 3.98, "LDA": 3.92, "HSE06": 5.68}, "lattice_constants_A": {"r²SCAN+rVV10": [5.162, 5.082, 5.078], "r²SCAN": [5.185, 5.095, 5.091], "PBEsol": [5.145, 5.071, 5.067], "LDA": [5.083, 5.029, 5.026], "HSE06": [5.164, 5.079, 5.075]}, "share_of_Hf_and_Zr_with_eight_bonds_of_those_that_vacancies_allow": {"r²SCAN+rVV10": 1.0, "r²SCAN": 0.89, "PBEsol": 1.0, "LDA": 1.0, "HSE06": 0.89}, "what_explains_them_in_r²SCAN+rVV10": {"volume_per_cation_site_A3": 33.3, "density_g_per_cm3": 5.886, "by_element": {"Mg": {"coordination": 5.0, "bond_A": 2.074, "bader_charge_e": 1.77, "mean_born_charge_e": 2.27, "shift_against_O_pm_per_MV_per_cm": 1.7}, "Zr": {"coordination": 6.7, "bond_A": 2.152, "bader_charge_e": 2.69, "mean_born_charge_e": 5.36, "shift_against_O_pm_per_MV_per_cm": 1.84}, "O": {"coordination": 3.4, "bond_A": 2.15, "bader_charge_e": -1.36, "mean_born_charge_e": -2.67}}, "largest_shear_stress_that_the_held_shape_leaves_GPa": 0.6, "anions'_mean_tetragonal_shift_along_a_b_c_A": [0.23, 0.0, 0.02], "vacancies'_and_guest_anions'_sites": [{"what": "anion vacancy", "bonded_sites": ["Mg", "Zr", "Zr", "Zr"], "nearest_dopant_A": 2.1, "nearest_vacancy_A": 5.7}, {"what": "anion vacancy", "bonded_sites": ["Mg", "Zr", "Zr", "Zr"], "nearest_dopant_A": 2.1, "nearest_vacancy_A": 5.7}], "effective_polar_frequency_per_cm": 226, "ions'_part_of_the_permittivity_33": {"linear": 45.5, "between fields of ±1 MV/cm": 45.3}}}, "monoclinic (P2₁/c)": {"mean_static_permittivity": {"r²SCAN+rVV10": 18.7, "r²SCAN": 19.2, "PBEsol": 19.6, "LDA": 18.5, "HSE06": 18.5}, "static_permittivity's_principal_values": {"r²SCAN+rVV10": [16.2, 19.6, 20.5], "r²SCAN": [16.6, 20.0, 20.9], "PBEsol": [16.9, 20.4, 21.5], "LDA": [16.0, 19.2, 20.3], "HSE06": [16.2, 19.2, 20.1]}, "mean_optical_permittivity": {"r²SCAN+rVV10": 4.72, "r²SCAN": 4.7, "PBEsol": 5.13, "LDA": 5.12, "HSE06": 4.38}, "Hill_bulk_and_shear_moduli_GPa": {"r²SCAN+rVV10": [198, 89]}, "gap_eV": {"r²SCAN+rVV10": 4.05, "r²SCAN": 4.09, "PBEsol": 3.59, "LDA": 3.56, "HSE06": 5.21}, "lattice_constants_A": {"r²SCAN+rVV10": [5.309, 5.143, 5.183], "r²SCAN": [5.326, 5.158, 5.192], "PBEsol": [5.298, 5.136, 5.177], "LDA": [5.253, 5.097, 5.141], "HSE06": [5.311, 5.15, 5.172]}, "what_explains_them_in_r²SCAN+rVV10": {"angles_deg": [90.0, 90.0, 99.2], "volume_per_cation_site_A3": 34.93, "density_g_per_cm3": 5.611, "by_element": {"Mg": {"coordination": 5.7, "bond_A": 2.113, "bader_charge_e": 1.77, "mean_born_charge_e": 2.25, "shift_against_O_pm_per_MV_per_cm": 0.59}, "Zr": {"coordination": 6.6, "bond_A": 2.134, "bader_charge_e": 2.68, "mean_born_charge_e": 5.22, "shift_against_O_pm_per_MV_per_cm": 0.56}, "O": {"coordination": 3.4, "bond_A": 2.135, "bader_charge_e": -1.35, "mean_born_charge_e": -2.6}}, "largest_shear_stress_that_the_held_shape_leaves_GPa": 0.3, "vacancies'_and_guest_anions'_sites": [{"what": "anion vacancy", "bonded_sites": ["Mg", "Zr", "Zr"], "nearest_dopant_A": 2.0, "nearest_vacancy_A": 6.2}, {"what": "anion vacancy", "bonded_sites": ["Mg", "Zr", "Zr"], "nearest_dopant_A": 2.0, "nearest_vacancy_A": 6.2}], "effective_polar_frequency_per_cm": 350, "ions'_part_of_the_permittivity_33": {"linear": 14.7, "between fields of ±1 MV/cm": 14.7}}}}, "changes": {"from": "ZrO2, stress-free", "the polar phase's mean static permittivity": {"r²SCAN+rVV10": 3.6, "r²SCAN": 2.1, "PBEsol": 1.8, "HSE06": 1.5, "methods_agree_on_the_sign": "yes"}, "the polar phase's e33, in C/m²": {"r²SCAN+rVV10": 1.03, "r²SCAN": 0.82, "PBEsol": 0.77, "HSE06": 0.76, "methods_agree_on_the_sign": "yes"}, "the polar phase's d33 with its plane clamped, in pm/V": {"r²SCAN+rVV10": 3.03, "r²SCAN": 2.27, "PBEsol": 2.24, "HSE06": 1.96, "methods_agree_on_the_sign": "yes"}, "the tetragonal phase's mean static permittivity": {"r²SCAN+rVV10": -8.5, "r²SCAN": -13.6, "PBEsol": -7.6, "LDA": -4.0, "HSE06": -9.7, "methods_agree_on_the_sign": "yes"}, "the monoclinic phase's mean static permittivity": {"r²SCAN+rVV10": -1.1, "r²SCAN": -0.9, "PBEsol": -1.0, "LDA": -1.0, "HSE06": -0.7, "methods_agree_on_the_sign": "yes"}}, "r²SCAN+rVV10_structure_of_the_polar_phase": {"cell_A": [[10.478, 0.0, 0.0], [0.0, 10.134, 0.0], [0.0, 0.0, 10.192]], "fractional_positions": {"Mg": "0.9800 0.0018 0.9851; 0.7707 0.4596 0.7595", "Zr": "0.9811 0.9925 0.5047; 0.0086 0.7582 0.7621; 0.0109 0.7602 0.2500; 0.9815 0.4915 0.9963; 0.0031 0.4845 0.4919; 0.0143 0.2588 0.7472; 0.0173 0.2485 0.2387; 0.7650 0.9898 0.7503; 0.7697 0.0019 0.2431; 0.7512 0.7651 0.0128; 0.7244 0.7777 0.4888; 0.7669 0.4926 0.2570; 0.7375 0.2591 0.0045; 0.7376 0.2620 0.5018; 0.4902 0.9919 0.9935; 0.4787 0.9992 0.4997; 0.4977 0.7601 0.7378; 0.5111 0.7544 0.2443; 0.4891 0.4891 0.0049; 0.4922 0.4916 0.5086; 0.5183 0.2603 0.7529; 0.5167 0.2592 0.2533; 0.2563 0.9910 0.7570; 0.2656 0.9903 0.2455; 0.2326 0.7596 0.0032; 0.2263 0.7588 0.5028; 0.2676 0.4907 0.7539; 0.2672 0.4906 0.2504; 0.2323 0.2551 0.0007; 0.2382 0.2544 0.4970", "O": "0.8624 0.8618 0.8756; 0.8728 0.8414 0.6227; 0.8609 0.8666 0.3727; 0.8869 0.8589 0.1269; 0.8930 0.6038 0.8346; 0.9146 0.6074 0.3574; 0.8259 0.5991 0.0931; 0.8733 0.3413 0.8777; 0.8895 0.3798 0.6213; 0.8689 0.3585 0.3741; 0.8859 0.3642 0.1262; 0.9332 0.0871 0.7978; 0.8113 0.0884 0.5694; 0.9348 0.0935 0.3270; 0.8248 0.1000 0.0766; 0.6174 0.8563 0.8679; 0.6220 0.8999 0.6198; 0.6094 0.8946 0.3709; 0.6397 0.8962 0.1204; 0.6038 0.6463 0.5965; 0.6743 0.6585 0.3299; 0.5796 0.6551 0.0706; 0.6189 0.3933 0.8799; 0.6404 0.3885 0.6300; 0.6181 0.3966 0.3798; 0.6361 0.3933 0.1308; 0.6763 0.1462 0.8334; 0.5643 0.1628 0.5705; 0.6839 0.1633 0.3237; 0.5683 0.1566 0.0767; 0.3616 0.8547 0.8720; 0.3753 0.8605 0.6216; 0.3588 0.8542 0.3721; 0.3926 0.8595 0.1191; 0.4417 0.5931 0.8286; 0.3341 0.6060 0.5871; 0.4314 0.5945 0.3320; 0.3262 0.5975 0.0830; 0.3679 0.3576 0.8760; 0.3897 0.3602 0.6267; 0.3694 0.3598 0.3782; 0.3853 0.3551 0.1270; 0.4334 0.0863 0.8169; 0.3116 0.0899 0.5733; 0.4325 0.0930 0.3231; 0.3221 0.0874 0.0658; 0.1145 0.8925 0.8815; 0.1251 0.8924 0.6297; 0.1091 0.8892 0.3804; 0.1442 0.8775 0.1376; 0.1733 0.6521 0.8306; 0.0621 0.6507 0.5882; 0.1705 0.6441 0.3399; 0.0693 0.6515 0.0799; 0.1154 0.3975 0.8709; 0.1465 0.3927 0.6208; 0.1186 0.3856 0.3678; 0.1374 0.3944 0.1211; 0.1830 0.1639 0.8180; 0.0631 0.1648 0.5634; 0.1865 0.1564 0.3188; 0.0737 0.1554 0.0705"}}, "notes_on_the_results": {"doubts": ["The polar phase's ions don't respond linearly to fields of ±1 MV/cm in r²SCAN+rVV10, so its linear values may hold only for much smaller ones."]}, "run_times": ["one phase's search with PET-MAD, and its r²SCAN+rVV10 relaxations in our DFT code, 6 runs (94 atoms): 990 to 5,888 s each on 4 vCPUs (AMD EPYC).", "r²SCAN+rVV10 relaxations and responses to fields and strains, for 3 phases, in our DFT code (94 atoms): 3,181 s on 8 vCPUs (AMD EPYC).", "the phases relaxed again in r²SCAN, in our DFT code, with steps from PET-MAD (94 atoms): 152 s on 4 vCPUs (AMD EPYC).", "r²SCAN relaxations and responses to fields and strains, for 3 phases, in our DFT code (94 atoms): 1,702 s on 8 vCPUs (AMD EPYC).", "the phases relaxed again in PBEsol, in our DFT code, with steps from PET-MAD (94 atoms): 177 s on 4 vCPUs (AMD EPYC).", "PBEsol relaxations and responses to fields and strains, for 3 phases, in our DFT code (94 atoms): 1,290 s on 8 vCPUs (AMD EPYC).", "the phases relaxed again in LDA, in our DFT code, with steps from PET-MAD (94 atoms): 174 s on 4 vCPUs (AMD EPYC).", "LDA relaxations and responses to fields and strains, for 2 phases, in our DFT code (94 atoms): 585 s on 8 vCPUs (AMD EPYC).", "HSE06 relaxations and responses to fields and strains, for 3 phases, in our DFT code (94 atoms): 335 s on one H200."]}